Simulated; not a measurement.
{"property": "core-level binding energies and their shifts (XPS)", "surface": "bare C54-TiSi₂(001)", "species": "NO (nitric oxide), after a reaction on the surface. It is split into N (bonded to the surface's Si and Ti) and O (bonded to the surface's Si and Ti). Within the adsorbate 1 N–O bond opened.", "structure_from": "r²SCAN+rVV10 in our DFT code relaxed it, after a search with a learned potential. That search was for the whole adsorbate and met this product on the way, so other products may lie lower, and the barrier to it wasn't calculated. In that functional it lies at -6.87 eV from the clean slab and the free adsorbate.", "series": ["Core levels of the products of the adsorption of light diatomic gases on bare C54-TiSi₂(001), changing the molecule", "Core levels of the products of the adsorption of NO on bare silicides and aluminides, changing the compound"], "slab": "The slab was cut from the bulk crystal, with 4 atomic layers. The lowest 2 are held at the bulk's places. Here its cell has 32 Ti, 64 Si, N and O in all, on 1.57 nm², which makes 0.64 of the added species per nm². This four-layer slab takes a slight (2×1) distortion, which is calculated and not a measured one. The clean face is metastable, as a rearranged form of a slab of 96 atoms lies about 1.1 eV lower in r²SCAN+rVV10.", "definition": "A binding energy is the energy that takes one electron out of that atom's core shell, with the other electrons relaxed and the nuclei held, as in the main line of an X-ray photoelectron spectrum (XPS). It counts from the Fermi level. For a shift from a gas, the clean face's work function is added. A shift is this line less the other, so that a positive one is a higher binding energy. Its initial-state part is the change in the depth of the shell's Kohn–Sham level without a hole, and its final-state part is the rest, which is negative where the hole is better screened. Satellites, multiplets and vibrations are left out.", "method": "Plane-wave PAW DFT in VASP 6.6.1, in r²SCAN, RPBE and PBEsol, all on that one structure, with a cutoff of 450 eV, real-space projectors, Gaussian smearing of 0.15 eV, a Γ-centred 3×3 mesh, and the Coulomb kernel cut off across the vacuum. The PAW files are Ti_sv, Si_GW, N_GW and O. Each energy is the difference of two self-consistent total energies, with and without the hole (ΔSCF). The hole is spherical and has no spin, and the rest of the core is frozen. The runs have no spin. The electron goes to the Fermi level. Our own classical correction, for a charge and its mirror image with the calculated dipole, takes out the repulsion of the hole's periodic images. Charges are Bader's, from critic2, and count the hole's own. They're only a rough guide to a shift, since a hole makes its atom's basin swell, and the border between two atoms of one element moves easily. So a species' gain of Bader electrons overstates what the hole draws from the slab, most of all where its atom is bonded to the surface. A bond here is a distance within about 0.4 Å of the sum of two covalent radii.", "scale": "The calculation gives only differences, so each functional is made to match one measured line of each element, which no shift depends on: O 1s at 539.9 eV in H2O gas (as given by Ozaki et al., 2016); N 1s at 405.52 eV in NH3 gas (as given by Jana and Herbert, 2023); Si 2p3/2 at 107.1 eV in SiH4 gas (our estimate from the 107.3 eV that Ozaki et al., 2016 give for Si 2p, which we take for the doublet's centre); Ti 2p3/2 at 453.8 eV from the Fermi level in titanium (as given by the X-Ray Data Booklet).", "known_errors": "Our lab check was on faces of metals, clean and with atoms or small molecules. r²SCAN missed 19 measured shifts of the substrate's own top atoms by 0.07 eV on average, or 20% of their mean size (RPBE by 0.06 eV and PBEsol by 0.06 eV), and by 0.1 at most, and had the right sign in 15 of the 15 of 0.2 eV or more. It missed 34 binding energies by 0.20 eV on average, or 0.05% (RPBE by 0.26 eV and PBEsol by 0.27 eV), and by 0.7 at most. In a change of those from one species or surface to another it missed by 0.29 eV, or 23% of the changes' mean size. That met our own marks. It had no case like this one, with such a species on this sort of substrate, so these values' errors may be larger. The scale of Ti is set in a metallic crystal, and carries over to other materials less well. On such scales r²SCAN's binding energies of gases were off from measurements by -0.1 to +0.1 eV for Sn, -1.2 to -0.3 eV for Ti, -1.1 to -0.3 eV for Cr, +0.3 to +0.4 eV for Fe and +0.2 to +0.9 eV for Co (at most 0.3%), and no other element was tested. A distance between such a line and another element's has that error too, and shifts between like compounds should be surer. On the molecules by which we chose the PAW files, r²SCAN's shifts differed on average from those of all-electron PySCF, whose whole core relaxes, by 0.03 eV for O (2%; 8 molecules; 0.05 eV in the final-state part alone), 0.04 eV for N (1%; 8 molecules; 0.02 eV in the final-state part alone), 0.18 eV for Si (7%; 6 molecules; 0.11 eV in the final-state part alone) and 0.09 eV for Ti (3%; 3 molecules; 0.10 eV in the final-state part alone). In tests on Al, Cu or Ru, a line moved by 0.02 eV on average and 0.07 at most with the holes twice as far apart, at the same coverage (6 holes, in PBEsol); by 0.01 eV on average and 0.02 at most with a finer k-mesh (6 holes, in PBEsol); by 0.04 eV on average and 0.14 at most with a cutoff of 600 eV and exact projectors (6 holes, in r²SCAN). At the top of a tall species the holes' distance moved one by 0.11 eV. No thicker slab of a metal was tested. No shift of a surface species from a free molecule was checked against measurements, and such a one also has the error of the face's vacuum level. The lines are for this coverage, and include the field of the species in the other cells. In three PBEsol tests outside metals, a quarter of the coverage moved a line by 0.14 to 0.37 eV, or 14 to 27% of the species' change to the vacuum level. A line also depends on its structure: bonds 0.02 Å shorter moved one molecule's Hf 4f by 0.22 eV.", "not_calculated": "The lines of 2 further sorts of atom in or beside the species.", "substrate": {"about": "Its own lines are of a hole in a supercell of 108 atoms of the bulk crystal, at the slab's calculated lattice. The scales' crystals have lattices of their own, so even a pure metal's line can differ a little from the one that sets its scale.", "binding_energy_eV": {"Ti 2p3/2": {"r²SCAN": 453.35, "RPBE": 453.39, "PBEsol": 453.36}, "Si 2p3/2": {"r²SCAN": 98.97, "RPBE": 99.08, "PBEsol": 99.16}}, "clean_face's_work_function_eV": {"r²SCAN": 3.76, "RPBE": 3.66, "PBEsol": 3.84}, "work_function_with_the_species_in_r²SCAN_eV": 3.85}, "lines": [{"line": "O 1s", "atom": "O1", "which_is": "O, bonded to 2 Si and Ti of the surface", "atoms_like_it_with_itself": 1, "bond_lengths_ang": {"surface Si": [1.73, 1.77], "surface Ti": [2.19]}, "height_over_the_clean_face's_outermost_heavy_atom_ang": 0.8, "binding_energy_eV": {"r²SCAN": 531.5, "RPBE": 531.4, "PBEsol": 531.57}, "shifts": [{"from": "free H2O's O bonded to 2 H", "eV": {"r²SCAN": -4.63, "RPBE": -4.83, "PBEsol": -4.48}, "initial-state_part_in_r²SCAN_eV": 0.63, "final-state_part_in_r²SCAN_eV": -5.26}], "in_r²SCAN": {"bader_charge_without_and_with_the_hole_e": [-1.63, -1.02], "species'_gain_of_bader_electrons_with_the_hole": 0.4, "correction_for_the_hole's_images_already_included_eV": 0.0}}, {"line": "N 1s", "atom": "N2", "which_is": "N, bonded to 2 Si and 2 Ti of the surface", "atoms_like_it_with_itself": 1, "bond_lengths_ang": {"surface Si": [1.73, 1.75], "surface Ti": [2.31, 2.46]}, "height_over_the_clean_face's_outermost_heavy_atom_ang": 0.8, "binding_energy_eV": {"r²SCAN": 396.8, "RPBE": 396.81, "PBEsol": 397.01}, "shifts": [{"from": "free NH3's N bonded to 3 H", "eV": {"r²SCAN": -4.96, "RPBE": -5.05, "PBEsol": -4.66}, "initial-state_part_in_r²SCAN_eV": 0.18, "final-state_part_in_r²SCAN_eV": -5.14}], "in_r²SCAN": {"bader_charge_without_and_with_the_hole_e": [-2.12, -1.67], "species'_gain_of_bader_electrons_with_the_hole": 0.56, "correction_for_the_hole's_images_already_included_eV": 0.0}}, {"line": "Si 2p3/2", "atom": "Si3", "which_is": "surface Si bonded to Si and 3 Ti, and to O and N of the species", "atoms_like_it_with_itself": 1, "bond_lengths_ang": {"Si": [2.44], "Ti": [2.49, 2.66, 2.69], "species O": [1.73], "species N": [1.73]}, "height_over_the_clean_face's_outermost_heavy_atom_ang": -0.1, "binding_energy_eV": {"r²SCAN": 100.32, "RPBE": 100.32, "PBEsol": 100.37}, "shifts": [{"from": "the substrate's own line", "eV": {"r²SCAN": 1.35, "RPBE": 1.25, "PBEsol": 1.22}, "initial-state_part_in_r²SCAN_eV": 0.95, "final-state_part_in_r²SCAN_eV": 0.4}], "in_r²SCAN": {"bader_charge_without_and_with_the_hole_e": [1.15, 0.67], "correction_for_the_hole's_images_already_included_eV": 0.0}}, {"line": "Ti 2p3/2", "atom": "Ti4", "which_is": "surface Ti bonded to 7 Si, and to O of the species", "atoms_like_it_with_itself": 1, "bond_lengths_ang": {"Si": "2.51 to 2.82", "species O": [2.19]}, "height_over_the_clean_face's_outermost_heavy_atom_ang": -0.1, "binding_energy_eV": {"r²SCAN": 453.75, "RPBE": 453.77, "PBEsol": 453.75}, "shifts": [{"from": "the substrate's own line", "eV": {"r²SCAN": 0.39, "RPBE": 0.38, "PBEsol": 0.39}, "initial-state_part_in_r²SCAN_eV": 0.75, "final-state_part_in_r²SCAN_eV": -0.36}], "in_r²SCAN": {"bader_charge_without_and_with_the_hole_e": [1.28, 0.88], "correction_for_the_hole's_images_already_included_eV": 0.0}}, {"line": "Ti 2p3/2", "atom": "Ti5", "which_is": "surface Ti bonded to 6 Si, and to N of the species", "atoms_like_it_with_itself": 1, "bond_lengths_ang": {"Si": [2.53, 2.54, 2.63, 2.66, 2.82, 2.9], "species N": [2.31]}, "height_over_the_clean_face's_outermost_heavy_atom_ang": -0.1, "binding_energy_eV": {"r²SCAN": 453.91, "RPBE": 453.91, "PBEsol": 453.88}, "shifts": [{"from": "the substrate's own line", "eV": {"r²SCAN": 0.55, "RPBE": 0.51, "PBEsol": 0.52}, "initial-state_part_in_r²SCAN_eV": 0.96, "final-state_part_in_r²SCAN_eV": -0.41}], "in_r²SCAN": {"bader_charge_without_and_with_the_hole_e": [1.26, 0.87], "correction_for_the_hole's_images_already_included_eV": 0.0}}, {"line": "Ti 2p3/2", "atom": "Ti6", "which_is": "surface Ti bonded to 8 Si, and to N of the species", "atoms_like_it_with_itself": 1, "bond_lengths_ang": {"Si": "2.49 to 2.82", "species N": [2.46]}, "height_over_the_clean_face's_outermost_heavy_atom_ang": -0.1, "binding_energy_eV": {"r²SCAN": 453.78, "RPBE": 453.8, "PBEsol": 453.78}, "shifts": [{"from": "the substrate's own line", "eV": {"r²SCAN": 0.43, "RPBE": 0.41, "PBEsol": 0.42}, "initial-state_part_in_r²SCAN_eV": 0.76, "final-state_part_in_r²SCAN_eV": -0.33}], "in_r²SCAN": {"bader_charge_without_and_with_the_hole_e": [1.25, 0.85], "correction_for_the_hole's_images_already_included_eV": 0.0}}], "agreement_of_the_functionals": {"shifts_whose_sign_they_agree_on": 6, "shifts_whose_sign_they_disagree_on": 0, "their_mean_span": "0.16 eV, or 8% of the shifts' mean size"}, "clean_face's_top_atoms'_binding_energies_in_r²SCAN_eV": ["Si bonded to 2 Si and 4 Ti, 0.1 Å deep: 99.04", "Ti bonded to 8 Si, 0.1 Å deep: 453.74", "Ti bonded to 10 Si, 2.2 Å deep: 453.35", "Ti bonded to 10 Si, 2.1 Å deep: 453.68", "Si bonded to 2 Si and 5 Ti, 2.2 Å deep: 99.11"], "structure": {"about": "In Å, with z along the outward normal. The atoms with lines are numbered, and the rest of the species and the slab's nearest atoms follow.", "cell_ang": [[12.547, 0.0, 0.0], [-1.763, 12.492, 0.0], [0.0, 0.0, 18.0]], "atoms": ["O1 0.00 0.00 0.00", "N2 -2.39 -1.40 -0.08", "Si3 -1.40 -0.29 -0.97", "Ti4 0.28 1.97 -0.93", "Ti5 -0.82 -2.88 -0.91", "Ti6 -4.04 0.21 -0.93", "Si -3.54 -2.42 -0.91", "Si 1.46 -0.34 -0.95", "Si -1.04 -1.53 -3.03", "Ti -1.95 1.09 -2.98", "Si -3.72 -1.06 -3.05", "Si -0.20 3.23 -3.04", "Si -0.16 -4.15 -3.01", "Si 0.73 0.61 -3.05", "Si -4.65 1.56 -3.05", "Si -5.01 2.64 -0.92", "Si -2.46 -4.94 -0.87", "Si -5.95 -1.65 -0.84", "Si 2.08 3.93 -0.89", "Si 2.94 1.60 -0.77", "Si -0.60 4.53 -0.89", "Si -6.79 0.73 -0.84", "Si -2.48 2.56 -0.91", "Si 0.19 -5.51 -0.86", "Si 2.00 -3.54 -0.93", "Ti -2.86 -3.61 -3.06", "Ti 2.54 2.67 -3.07", "Ti -6.46 -0.48 -3.07", "Ti 1.61 -2.02 -2.96"]}, "run_times": ["the ground state of a slab in VASP, in PBEsol and then RPBE and then r²SCAN (98 atoms): 2,717 s on 16 vCPUs (Intel Xeon).", "a core hole of a slab in VASP, in PBEsol and then RPBE and then r²SCAN, 6 runs (98 atoms): 2,457 to 4,255 s each on 16 vCPUs (AMD EPYC, Intel Xeon)."]}